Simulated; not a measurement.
{"material": "amorphous SiO₂/largely crystalline HfO₂ with an oxide layer of 50% Mg and 50% W", "family": "dipole layers between amorphous silica and largely crystalline hafnia", "design": {"dopant": "Mg", "codopant": "W", "share": 50}, "added_cations_1e14_per_cm2": {"Mg": 3.63, "W": 3.63}, "method": "Learned potentials made this structure. NEP89 quenched the two films, and PET-MAD relaxed them, and then, with every mass set to 25 u, melted the middle of the stack at 5000 K, held it at 3200 K for 4.5 ps, cooled it to 1400 K in 9 ps and then to 100 K, and relaxed it. r²SCAN at 500 eV (PAW, Γ point, dipole correction) then relaxed it for up to 12 steps, towards 0.12 eV/Å. Atoms tagged 0 stayed where the potentials put them, and those tagged 2 moved as one body. The undoped stacks' and crystalline oxides' values were calculated beforehand in the DFT code, with the same PAW files. A threshold shift is the vacuum step of a blank, which is the same stack with a layer of HfO₂, less this stack's.", "check_against_measurements": "This method missed its check: for six elements, differences between mean shifts were 0.32 V off, where 0.25 was allowed and predicting no change gives 0.44. That supports a large change's direction, and not its size. The other quantities are unchecked. No measured shift was compared for W.", "limits": "There is no silicon channel, gate metal or fixed charge, and the layer was put at the interface by hand. The potentials have no explicit long-range electrostatics. PET-MAD's energies favour large dipoles more than r²SCAN's do, so it probably exaggerates differences between layers. The slab's free faces can set its gap. The melt's height is fixed by an assumed volume for each oxide, which the added thickness mostly repeats.", "note": "This is one small glass. Its step scatters from glass to glass by 0.6 to 1.2 V, depending on the layer, so only the mean of many is a prediction. A state's shares are as the DFT code divides it among the atoms, and another division would give other shares.", "zero_of_the_shifts": "The blank only adds HfO₂ to HfO₂, which should shift nothing, yet its vacuum step lies 0.26 ± 0.05 V from that of the stack with no layer, for an unknown cause. So the zero of these shifts is unsure by about that much, and those from the blank were mostly more negative than the measured ones. This layer's mean shift is negative from the blank and positive from the stack with no layer, so the calculation doesn't show which way it moves a threshold.", "threshold_shift_of_all_cells_V": {"mean": -0.218, "standard_error": 0.084, "cells": 128, "mean_from_the_stack_with_no_layer": 0.047}, "r2SCAN": {"vacuum_step_hafnia_less_silica_eV": -0.994, "slab_gap_eV": 2.293, "highest_filled_state_shares": {"O": 0.95, "Si": 0.03, "Hf": 0.0, "W": 0.0, "Mg": 0.02}, "lowest_empty_state_shares": {"O": 0.4, "Si": 0.01, "Hf": 0.04, "W": 0.55, "Mg": 0.0}, "threshold_shift_V": -0.283, "largest_force_left_eV_per_angstrom": 0.118, "dopants": {"Mg": {"effective_coordination_number": 4.16, "oxygen_bond_angstrom": 1.988, "share_of_its_oxygens_on_Si": 0.24, "share_of_its_oxygens_on_Hf": 0.76}, "W": {"effective_coordination_number": 4.7, "oxygen_bond_angstrom": 1.85, "share_of_its_oxygens_on_Si": 0.15, "share_of_its_oxygens_on_Hf": 0.75}}, "Si_O_Si_bridges": 44, "oxygens_on_one_Si": 8, "O_O_bonds": 0}, "structure_from_the_learned_potentials": {"cell_angstrom": [10.5, 10.5, 29.0], "elements": "O O O O O O Si O Si Si Si O O O O O Si Si Si O O O O O O Si Si Si O O O Si O O O O Si O O O O Si O O O O Si Si O O Si Si O O Si O O O O O Si Si Si Si O O O Si O O O Si O O Hf O O Hf Hf Hf O O O Hf O O O O Hf O O O Hf O O Hf O O O O Hf O Hf O O Hf O O O O O O Hf Hf Hf O Hf Hf O O O Hf Hf O Hf O O O Hf O Hf O O O O O O O O Hf Hf O O Hf W O W Mg O O O Mg Mg O O O O W W O O O Mg O O O O O", "tags": "010001100100101110101101100111011110100001101111011100001100000110101010222211121121122122122121222111221222211122111111122211121211212121222211111111111111111111111111", "positions_angstrom": [[2.609, 7.785, 8.048], [7.397, 4.286, 11.03], [5.663, 5.964, 8.265], [4.306, 8.141, 6.1], [8.296, 1.01, 5.936], [6.067, 7.732, 11.709], [8.872, 0.354, 11.936], [8.242, 5.737, 7.26], [5.286, 4.387, 8.199], [10.394, 5.479, 12.818], [10.488, 8.053, 6.214], [6.395, 3.799, 7.189], [3.255, 3.193, 11.35], [2.153, 3.563, 5.48], [5.188, 3.802, 9.682], [1.298, 9.903, 9.102], [2.196, 4.41, 11.351], [8.825, 5.439, 5.774], [1.299, 8.29, 8.851], [3.838, 4.085, 7.537], [4.639, 1.283, 9.85], [2.914, 5.896, 11.627], [0.274, 1.742, 5.77], [8.191, 1.812, 11.765], [5.356, 10.226, 12.312], [6.728, 1.001, 6.267], [0.624, 3.317, 6.014], [3.033, 8.333, 14.123], [7.871, 6.478, 9.552], [9.884, 0.124, 10.703], [6.477, 1.127, 7.894], [5.655, 0.278, 9.04], [0.978, 4.284, 12.456], [6.591, 9.938, 10.042], [5.689, 2.613, 11.967], [6.797, 8.0, 7.284], [0.41, 3.608, 9.144], [1.538, 8.068, 5.696], [9.853, 0.628, 7.964], [2.889, 5.972, 6.024], [6.051, 10.086, 5.843], [1.918, 7.239, 11.775], [0.685, 2.075, 9.627], [4.785, 4.361, 5.12], [1.774, 8.518, 15.147], [1.519, 4.521, 9.891], [4.663, 2.662, 10.701], [0.176, 0.557, 9.353], [9.567, 6.902, 5.476], [9.449, 4.204, 9.491], [6.387, 9.292, 11.575], [8.526, 5.227, 10.356], [9.976, 4.324, 5.444], [4.895, 9.647, 8.164], [7.15, 6.618, 8.077], [6.222, 2.207, 5.283], [0.787, 6.834, 12.873], [1.304, 7.622, 10.337], [7.487, 4.775, 5.011], [0.604, 3.731, 7.568], [3.409, 4.463, 6.003], [5.507, 8.925, 6.846], [6.265, 3.812, 5.569], [7.241, 3.08, 12.095], [2.717, 8.437, 12.52], [0.049, 7.833, 7.866], [9.633, 0.44, 13.462], [2.859, 7.511, 6.464], [9.401, 5.774, 11.589], [9.984, 9.557, 5.865], [0.02, 0.171, 16.331], [9.77, 0.587, 6.357], [8.875, 3.597, 21.975], [1.882, 8.848, 21.982], [7.125, 10.262, 22.461], [3.625, 1.202, 23.989], [7.122, 4.726, 20.389], [0.241, 2.029, 17.33], [2.135, 3.44, 19.89], [5.377, 2.349, 23.563], [1.045, 6.944, 19.437], [7.088, 10.18, 20.32], [3.63, 8.893, 23.94], [7.074, 1.878, 17.038], [7.386, 3.905, 16.202], [1.878, 6.126, 22.173], [7.128, 6.453, 23.985], [4.839, 9.947, 18.171], [7.126, 5.012, 22.459], [1.877, 3.598, 21.978], [0.192, 6.588, 16.871], [5.38, 3.595, 21.976], [3.626, 10.261, 22.464], [5.023, 5.233, 18.022], [8.876, 8.846, 21.979], [7.45, 8.263, 17.096], [0.128, 6.452, 23.987], [5.375, 0.874, 22.175], [7.127, 1.203, 23.985], [9.212, 1.581, 18.89], [3.772, 9.097, 16.746], [3.621, 1.79, 14.11], [8.876, 2.35, 23.56], [3.628, 3.644, 23.934], [3.284, 7.09, 17.001], [1.879, 7.597, 23.565], [1.877, 0.876, 22.174], [0.126, 1.204, 23.987], [3.629, 6.451, 23.985], [3.145, 0.749, 16.72], [7.567, 3.652, 13.56], [3.602, 4.898, 20.352], [0.127, 10.263, 22.463], [3.627, 5.012, 22.459], [8.891, 10.168, 19.425], [3.883, 4.154, 15.71], [5.378, 4.019, 19.598], [0.401, 8.665, 16.629], [5.61, 7.947, 16.321], [9.388, 8.711, 18.101], [5.294, 1.977, 16.279], [5.378, 7.598, 23.561], [1.877, 2.349, 23.563], [0.126, 8.894, 23.938], [4.672, 6.014, 16.114], [3.456, 10.176, 20.344], [3.727, 7.731, 19.757], [8.877, 0.873, 22.172], [1.947, 8.771, 19.93], [5.375, 8.846, 21.976], [5.369, 8.942, 19.838], [6.734, 7.906, 18.863], [5.378, 6.124, 22.17], [0.19, 4.362, 20.282], [7.124, 8.895, 23.935], [1.889, 4.712, 18.324], [7.127, 3.646, 23.937], [1.526, 1.824, 18.845], [0.124, 3.645, 23.934], [0.127, 5.013, 22.46], [8.878, 7.598, 23.564], [8.878, 6.125, 22.173], [0.2, 9.943, 20.304], [8.742, 3.729, 19.688], [7.761, 5.048, 14.932], [7.585, 10.389, 17.263], [0.202, 5.669, 18.406], [5.161, 0.458, 13.974], [7.957, 6.478, 16.053], [3.986, 2.57, 19.397], [8.997, 5.723, 18.98], [3.398, 0.863, 18.727], [5.111, 6.604, 12.829], [4.028, 9.485, 14.732], [1.622, 2.713, 16.012], [3.804, 6.899, 14.292], [8.907, 1.902, 15.997], [8.867, 0.213, 15.112], [3.426, 2.355, 15.74], [9.528, 5.25, 14.178], [6.126, 5.689, 14.375], [6.917, 2.848, 18.751], [3.311, 6.131, 18.779], [9.966, 3.831, 17.842], [7.935, 9.585, 12.15], [1.908, 9.213, 17.905], [7.145, 0.46, 14.718], [8.998, 8.9, 15.449]]}, "structure_after_r2SCAN": {"cell_angstrom": [10.5, 10.5, 29.0], "elements": "O O O O O O Si O Si Si Si O O O O O Si Si Si O O O O O O Si Si Si O O O Si O O O O Si O O O O Si O O O O Si Si O O Si Si O O Si O O O O O Si Si Si Si O O O Si O O O Si O O Hf O O Hf Hf Hf O O O Hf O O O O Hf O O O Hf O O Hf O O O O Hf O Hf O O Hf O O O O O O Hf Hf Hf O Hf Hf O O O Hf Hf O Hf O O O Hf O Hf O O O O O O O O Hf Hf O O Hf W O W Mg O O O Mg Mg O O O O W W O O O Mg O O O O O", "tags": "010001100100101110101101100111011110100001101111011100001100000110101010222211121121122122122121222111221222211122111111122211121211212121222211111111111111111111111111", "positions_angstrom": [[2.609, 7.785, 8.048], [7.452, 4.347, 10.99], [5.663, 5.964, 8.265], [4.306, 8.141, 6.1], [8.296, 1.01, 5.936], [6.166, 7.804, 11.61], [8.973, 0.406, 11.868], [8.242, 5.737, 7.26], [5.286, 4.387, 8.199], [10.505, 5.546, 12.763], [10.488, 8.053, 6.214], [6.395, 3.799, 7.189], [3.336, 3.233, 11.348], [2.153, 3.563, 5.48], [5.243, 3.79, 9.673], [1.356, 9.929, 9.024], [2.295, 4.46, 11.289], [8.825, 5.439, 5.774], [1.303, 8.311, 8.829], [3.838, 4.085, 7.537], [4.671, 1.279, 9.864], [3.002, 5.951, 11.538], [0.274, 1.742, 5.77], [8.282, 1.854, 11.642], [5.484, 10.313, 12.253], [6.728, 1.001, 6.267], [0.624, 3.317, 6.014], [3.222, 8.452, 13.962], [7.909, 6.515, 9.533], [9.976, 0.116, 10.653], [6.477, 1.127, 7.894], [5.67, 0.276, 9.034], [1.059, 4.345, 12.368], [6.685, 9.978, 9.98], [5.785, 2.644, 11.95], [6.797, 8.0, 7.284], [0.48, 3.63, 9.145], [1.538, 8.068, 5.696], [9.853, 0.628, 7.964], [2.889, 5.972, 6.024], [6.051, 10.086, 5.843], [2.012, 7.296, 11.711], [0.742, 2.09, 9.602], [4.785, 4.361, 5.12], [1.975, 8.639, 14.995], [1.64, 4.529, 9.819], [4.726, 2.661, 10.706], [0.238, 0.576, 9.309], [9.567, 6.902, 5.476], [9.546, 4.261, 9.531], [6.494, 9.359, 11.519], [8.597, 5.292, 10.35], [9.976, 4.324, 5.444], [4.895, 9.647, 8.164], [7.15, 6.618, 8.077], [6.222, 2.207, 5.283], [0.908, 6.89, 12.832], [1.304, 7.651, 10.312], [7.487, 4.775, 5.011], [0.604, 3.731, 7.568], [3.409, 4.463, 6.003], [5.507, 8.925, 6.846], [6.265, 3.812, 5.569], [7.342, 3.114, 12.027], [2.84, 8.517, 12.374], [0.049, 7.833, 7.866], [9.798, 0.538, 13.339], [2.859, 7.511, 6.464], [9.447, 5.864, 11.593], [9.984, 9.557, 5.865], [0.2, 0.271, 16.189], [9.77, 0.587, 6.357], [9.081, 3.694, 21.766], [2.088, 8.945, 21.773], [7.331, 10.358, 22.251], [3.831, 1.299, 23.78], [7.335, 4.799, 20.174], [0.415, 2.148, 17.144], [2.335, 3.544, 19.686], [5.583, 2.446, 23.354], [1.264, 7.053, 19.236], [7.287, 10.296, 20.118], [3.836, 8.99, 23.731], [7.193, 1.945, 16.817], [7.478, 3.979, 16.094], [2.084, 6.223, 21.963], [7.334, 6.549, 23.775], [5.057, 10.096, 17.973], [7.333, 5.108, 22.25], [2.084, 3.695, 21.768], [0.414, 6.682, 16.666], [5.586, 3.692, 21.767], [3.832, 10.358, 22.254], [5.216, 5.335, 17.841], [9.083, 8.943, 21.769], [7.659, 8.331, 16.932], [0.334, 6.549, 23.777], [5.581, 0.971, 21.965], [7.333, 1.3, 23.776], [9.432, 1.71, 18.766], [3.983, 9.202, 16.575], [3.67, 1.878, 13.881], [9.082, 2.446, 23.351], [3.834, 3.74, 23.725], [3.478, 7.194, 16.828], [2.085, 7.694, 23.355], [2.083, 0.972, 21.965], [0.332, 1.3, 23.778], [3.835, 6.547, 23.776], [3.334, 0.876, 16.524], [7.722, 3.673, 13.482], [3.799, 4.996, 20.148], [0.333, 10.36, 22.254], [3.833, 5.108, 22.249], [9.088, 10.272, 19.233], [4.088, 4.233, 15.519], [5.582, 4.112, 19.406], [0.609, 8.758, 16.471], [5.812, 8.042, 16.156], [9.6, 8.784, 17.94], [5.486, 1.979, 15.877], [5.584, 7.695, 23.351], [2.083, 2.446, 23.353], [0.332, 8.991, 23.729], [4.852, 6.112, 15.954], [3.657, 10.29, 20.138], [3.944, 7.85, 19.543], [9.083, 0.97, 21.963], [2.151, 8.884, 19.732], [5.581, 8.943, 21.766], [5.577, 9.067, 19.637], [6.937, 8.005, 18.693], [5.584, 6.22, 21.961], [0.387, 4.474, 20.074], [7.33, 8.991, 23.726], [2.08, 4.815, 18.123], [7.333, 3.742, 23.727], [1.713, 1.945, 18.634], [0.33, 3.742, 23.724], [0.333, 5.11, 22.25], [9.084, 7.695, 23.354], [9.084, 6.222, 21.963], [0.409, 10.047, 20.097], [8.951, 3.802, 19.483], [7.909, 5.101, 14.822], [7.828, 10.479, 17.115], [0.396, 5.78, 18.213], [5.336, 0.626, 13.895], [8.11, 6.533, 15.935], [4.178, 2.679, 19.174], [9.196, 5.836, 18.773], [3.576, 0.971, 18.524], [5.259, 6.626, 12.694], [4.218, 9.595, 14.576], [1.768, 2.83, 15.799], [3.981, 7.011, 14.136], [9.062, 1.995, 15.853], [9.05, 0.287, 14.998], [3.557, 2.457, 15.51], [9.69, 5.266, 14.137], [6.304, 5.765, 14.221], [7.064, 2.899, 18.536], [3.5, 6.238, 18.596], [10.149, 3.948, 17.638], [8.037, 9.641, 12.103], [2.124, 9.341, 17.721], [7.335, 0.482, 14.58], [9.214, 8.968, 15.293]]}, "run_times": ["melt and quench of 2 cells with the learned potential PET-MAD, 64 runs (168 atoms): 2,163 to 6,279 s each on 4 vCPUs (AMD EPYC, Intel Xeon).", "r²SCAN relaxation, 128 runs (168 atoms): 108 to 1,215 s each on 16 vCPUs (AMD EPYC, Intel Xeon).", "HSE06 single point, 4 runs (168 atoms): 489 to 774 s each on 16 vCPUs (AMD EPYC)."]}